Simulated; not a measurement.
{"formula": "CaHfSb2", "space_group": "R3m", "property": "optical response and colour of a metal", "method": {"name": "r²SCAN+rVV10", "program": "dft", "known_error": "In our tests on 21 metals, its reflectance near 633 nm missed the measured one by 4 percentage points in the median, but by 19 to 28 in copper, TiN and AuAl₂, and in an earlier test by 38 in VN."}, "notes": ["The spectrum is that of independent particles, without local fields or spin–orbit coupling. The free electrons' damping isn't calculated, but taken as 0.1 eV. The transitions between bands are smeared by 0.1 eV, and their lifetimes, which would smooth peaks and dips, are left out.", "A reflectance is a flat surface's at normal incidence, and the colour is that of its mirror reflection in daylight. They and ε are means over polarisations. The film is free-standing and has that mean ε, and the sunlight is AM1.5G. The sphere is far smaller than the wavelength, and a value for a range is a mean over photon energy. The dip is the lowest clear local minimum from 390 to 750 nm, and its place is only rough.", "The lowest plasmon is taken as the first energy at which ε₁ rises through zero with an ε₂ under 2, or under 5 if that zero is sharp. The strongest peak of energy loss can lie far higher. Over 8 eV ε₁ often grazes zero, so the plasmon can be many eV wide, and another zero could have counted. Its energy hasn't been tested against measurement."], "values": {"unscreened_plasma_energy_of_free_electrons_eV": 2.79, "least_unscreened_plasma_energy_over_polarisations_eV": 2.61, "polarisation_of_plasmon_and_onset": "none, as they are those of the mean ε", "lowest_plasmon_eV": 14.67, "interband_onset_eV": null, "reflectance_percent": {"450 nm": 38, "550 nm": 35, "633 nm": 35, "650 nm": 37}, "permittivity_at_633_nm": {"ε1": 4.7, "ε2": 8.3}, "dip_in_reflectance": {"wavelength_nm": 610, "reflectance_percent": 34}, "interband_ε2": {"0.5 eV": 6.2, "0.75 eV": 7.1, "1 eV": 17, "1.25 eV": 23, "1.5 eV": 16, "2 eV": 8.2, "3 eV": 9.9, "5 eV": 8.7}, "colour_CIELAB": {"L*": 66, "a*": 0, "b*": -3, "C*": 3}, "sunlight_absorbed_by_an_opaque_piece_percent": 57, "daylight_through_a_10_nm_film_percent": 42, "width_of_hyperbolic_range_eV": 0.0, "absorption_of_a_small_sphere_in_water_um2_per_um3": {"400 to 700 nm": 15, "700 to 1350 nm": 6.1}, "mean_interband_ε2_from_800_to_2500_nm": 15}, "structure": {"cell": {"a": 4.177, "c": 22.249}, "sites": [["Ca", "3a", 0, 0, 0], ["Hf", "3a", 0, 0, 0.1698], ["Sb", "3a", 0, 0, 0.5755], ["Sb", "3a", 0, 0, 0.7613]], "relaxed_in": "r²SCAN+rVV10", "starting_structure": "a calculated one from the Alexandria database"}, "ground_state": {"method": "r²SCAN+rVV10", "program": "dft", "energy_above_hull_meV_per_atom": 60, "magnetic_order": "none"}, "notes_on_the_results": {"notes": ["The free electrons' plasma energy is 2.79 eV (2.9 across c and 2.6 along c). The mean ε₁ first rises through zero at 0.60 eV, but with an ε₂ of 10 that is too damped to count as a plasmon. The lowest zero that is sharp, or has little loss, is the plasmon at 14.67 eV.", "Up to 8 eV, the mean ε₂ of the transitions between bands has local peaks of 24 at 1.2 eV and 13 at 3.4 eV. It is already over 1 at 0.3 eV, the lowest energy that is looked at, so no onset is given. A clear window, in which it stays under 1 just above the plasmon, is looked for only where the plasmon lies under 5 eV.", "Between 0.5 and 5 eV, a small sphere of it in water absorbs with its most prominent peak at 1.87 eV, where its cross-section for each volume is 16 μm² per μm³ and ε is −0.06 + 8.7i for the polarisation that absorbs most. By 5 eV that cross-section has risen further, to 49. The sphere's plasmon needs ε₁ near −3.5 and a small ε₂.", "From 4.26 eV to 4.87 eV, ε₁ is negative for one polarisation and positive for another, and that is the widest of several such stretches. But to count as hyperbolic it has to be larger in size than ε₂ in both, and no such range is 0.05 eV wide. Within that stretch it comes nearest at 4.60 eV, where ε is 0.91 + 8.7i across c and −0.83 + 9.8i along c.", "The remaining notes are on the crystal's structure and ground state.", "The crystal lies 60 meV per atom above another structure of this formula, one from Alexandria in space group R-3m."]}, "run_times": {"this_property": ["r²SCAN+rVV10 single point with independent-particle optics (4 atoms, 578 k-points, 289-point k-mesh for the optics, 76 bands, k·p interpolation between the k-points): 69 s on 4 vCPUs (Intel Xeon)."]}}